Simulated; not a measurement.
{"formula": "Zn2Te3O8", "space_group": "C2/c", "property": "relaxed structure and ground state", "method": {"name": "BLYP", "program": "dft", "in_general": "The crystal is relaxed with density functional theory in a plane-wave PAW code, using BLYP, a GGA functional, with spin. DFT starts from a learned potential's guess (PET-MAD or PET-OMat) where that lies near the starting structure, and from the starting structure too where the guess goes far. A few collinear magnetic orders are tried wherever a moment survives, and the relaxation keeps the starting symmetry unless such an order lowers it. All this is at 0 K, for perfectly ordered crystals, without zero-point energy, spin–orbit coupling, a Hubbard U or long-range dispersion forces."}, "structure": {"cell": {"a": 14.537, "b": 5.178, "c": 12.783, "beta": 101.3}, "sites": [["Zn", "8f", 0.212, 0.2574, 0.3303], ["Te", "4e", 0, 0.9705, 0.25], ["Te", "8f", 0.1473, 0.2369, 0.0614], ["O", "8f", 0.081, 0.1913, 0.345], ["O", "8f", 0.0972, 0.0216, 0.6434], ["O", "8f", 0.2091, 0.4368, 0.1832], ["O", "8f", 0.2491, 0.5162, 0.4474]], "relaxed_in": "BLYP", "starting_structure": "a measured one from the Crystallography Open Database", "before_relaxation": {"space_group": "C2/c", "cell": {"a": 12.71, "b": 5.21, "c": 11.82, "beta": 100}, "sites": [["Zn", "8f", 0.228, 0.2112, 0.3455], ["Te", "4e", 0, 0.8615, 0.25], ["Te", "8f", 0.1368, 0.196, 0.0544], ["O", "8f", 0.0788, 0.072, 0.356], ["O", "8f", 0.112, 0.12, 0.638], ["O", "8f", 0.197, 0.376, 0.1883], ["O", "8f", 0.239, 0.5, 0.465]]}}, "values": {"volume_Å3_per_atom": 18.14, "density_g_per_cm3": 4.52, "formation_energy_eV_per_atom": -1.147, "band_gap_eV": 3.35, "least_direct_gap_eV": 3.37, "magnetic_order": "none"}, "measured": ["Measured at an unlisted temperature: a = 12.710 Å, b = 5.210 Å, c = 11.820 Å and β = 100.00° (Naturwissenschaften 53, 273, 1966; COD 1528555). The relaxed volume is 22.4% larger. In the measured cell, the relaxed fractional coordinates put every atom within 0.64 Å of its measured place."], "notes_on_the_results": {"notes": ["Relaxed Zn₂Te₃O₈: space group C2/c, 26 atoms in the primitive cell, 18.14 Å³ per atom, 4.52 g/cm³", "Neighbours: Zn has 4 O at 1.98 to 2.09 Å [ZnO₄ tetrahedron, angles 100 to 122°]. Te1 has 4 O (2 at 1.90 and 2 at 2.15 Å, the nearest two 106° apart). Te2 has 3 O (1 at 1.91, 1 at 1.93 and 1 at 1.94 Å) [TeO₃ trigonal pyramid]. O1 and O4 have 1 Te at 1.90 to 1.91 Å and 1 Zn at 1.98 to 2.00 Å (Te–O–Zn 117 to 122°). O2 has 2 Te at 1.93 and 2.15 Å (136° apart). O3 has 1 Te at 1.94 Å and 2 Zn at 2.04 and 2.09 Å. The shortest Zn–Zn distance is 3.61 Å.", "The strongest bonds, judged by their lengths, form layers, and the shortest contact between those is Te–O at 2.61 Å.", "DFT ends in this structure from a learned potential's guess, which lay near the starting structure.", "Formation energy: −1.147 eV per atom, from hcp Zn (space group P6_3/mmc), trigonal Te (space group P3_121) and O₂ molecules.", "Magnetism: no moments survive from a start with parallel spins.", "Band gap (BLYP): 3.35 eV, indirect, from a point near k = (0, 0.45, 0) to the zone-boundary point k = (0.5, 0.5, −0.5). The least direct gap is 3.37 eV, at the zone-boundary point k = (0.5, 0.5, −0.5). Here k is in the reciprocal axes of the conventional cell."]}, "run_times": {"this_calculation": ["BLYP single point (26 atoms, 24 k-points, spin-polarised): 36 s on 4 vCPUs (Intel Xeon).", "BLYP relaxation, 3 runs (26 atoms): from 12 s (96 k-points, 2 steps) to 27 s (24 k-points, 12 steps) on 16 vCPUs, summing to 53 s.", "BLYP single point with band energies, 2 runs (26 atoms, 24 k-points): 9 s (bands at 35 k-points) and 11 s (bands at 52 k-points) on 16 vCPUs.", "BLYP single point with band energies (26 atoms, 24 k-points, bands at 15 k-points): 12 s on 4 vCPUs (AMD EPYC).", "Together these used 23 vCPU-minutes."]}}